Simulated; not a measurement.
{"formula": "Mg4ZnSe5", "space_group": "R3m", "property": "surface energy and band edges", "of": {"face": "(0 1 -1 2)", "terminations": ["Se, with Mg at 0.36 Å, Se at 0.70 Å, Mg at 1.06 Å, Se at 1.44 Å and Zn at 1.78 Å beneath it as cut", "Mg, with Se at 0.36 Å, Mg at 0.70 Å, Se at 1.06 Å and Zn at 1.43 Å beneath it as cut"]}, "method": {"name": "r²SCAN+rVV10 on a slab", "program": "dft"}, "notes": ["The cut breaks 7.0 Mg–Se (2.55 Å) and 1.4 Zn–Se (2.51 Å) bonds per nm², for the two new faces together.", "The slab's two sides differ, so its energy and stress are their means, and any pair of numbers is in the order of the terminations.", "The slab is bare and stoichiometric. A learned potential (PET-OMat) chose its cut.", "The remaining notes are on the crystal's structure and ground state.", "The gap in r²SCAN+rVV10 is typically 20 to 30% too narrow, by our tests."], "caution": "Some of these results are doubtful; see the notes after them.", "values": {"mean_surface_energy_J_per_m2": null, "ionisation_energy_eV": null, "electron_affinity_eV": null}, "structure": {"cell": {"a": 4.146, "c": 50.966}, "sites": [["Mg", "3a", 0, 0, 0], ["Mg", "3a", 0, 0, 0.1979], ["Mg", "3a", 0, 0, 0.4011], ["Mg", "3a", 0, 0, 0.5989], ["Zn", "3a", 0, 0, 0.7994], ["Se", "3a", 0, 0, 0.1475], ["Se", "3a", 0, 0, 0.3508], ["Se", "3a", 0, 0, 0.5486], ["Se", "3a", 0, 0, 0.7514], ["Se", "3a", 0, 0, 0.9497]], "relaxed_in": "r²SCAN+rVV10", "starting_structure": "a calculated one from the Alexandria database", "slab": {"atoms": 50, "thickness_A": 17.8, "surface_cell": {"a": 4.15, "b": 17.16, "gamma": 90.0}}}, "ground_state": {"method": "r²SCAN+rVV10", "program": "dft", "energy_above_hull_meV_per_atom": 30, "magnetic_order": "none"}, "notes_on_the_results": {"notes": ["As cut, the slab has an electric field inside, from a polar cut or from charge that passes between its sides, and it wasn't relaxed. Another termination of this face needn't have one. Such a field tilts a slab's levels, and makes its energy depend on its thickness. So its figures are unreliable, and none is given as a value."], "on_the_method": {"known_error": "None applies, since it gives no value."}}, "run_times": {"this_property": ["The learned potential PET-OMat, first guess at the structure, which DFT may not use (10 atoms): 8 s on 4 vCPUs (Intel Xeon).", "The learned potential PET-OMat, screening and relaxations of candidate slabs, 4 runs (at most 128 atoms): from 65 s (1 face) to 3.7 min (14 faces) on 16 vCPUs, summing to 8.9 min.", "r²SCAN+rVV10 relaxation in a fixed cell (50 atoms, 3 k-points, cell with vacuum, 4 steps): 3.8 min on 4 vCPUs (Intel Xeon Platinum 8175M).", "r²SCAN+rVV10 single point, 3 runs: from 10 s (10 atoms, 60 k-points) to 3.4 min (50 atoms, 6 k-points, cell with vacuum) on 4 vCPUs, summing to 4.1 min.", "r²SCAN+rVV10 relaxation in a fixed cell, 3 runs (cell with vacuum, 4 steps): from 27 s (80 atoms, 3 k-points) to 71 s (80 atoms, 4 k-points) on 16 vCPUs (AMD EPYC), summing to 2.4 min.", "r²SCAN+rVV10 single point, 16 runs: from 18 s (50 atoms, 2 k-points, cell with vacuum) to 4.1 min (50 atoms, 56 k-points, cell with vacuum) on 16 vCPUs (AMD EPYC), summing to 23 min.", "r²SCAN+rVV10 single point, 2 runs (10 atoms, 70 k-points): 20 to 22 s each on 4 vCPUs (AMD EPYC).", "r²SCAN+rVV10 single point with band energies, 2 runs (80 atoms, cell with vacuum): 2.8 min (6 k-points, bands at 17 k-points) and 3.1 min (5 k-points, bands at 15 k-points) on 16 vCPUs (AMD EPYC).", "r²SCAN+rVV10 single point with band energies, 2 runs (10 atoms, bands at 1 k-point): 8 s (25 k-points) and 9 s (49 k-points) on 4 vCPUs (AMD EPYC).", "HSE06 single point (10 atoms, 49 k-points): 16 s on 16 vCPUs (AMD EPYC).", "HSE06 single point, 2 runs (50 atoms, cell with vacuum): 85 s (2 k-points) and 2.3 min (3 k-points) on 16 vCPUs (AMD EPYC).", "Together these used 12 vCPU-hours.", "These runs were for 6 cuts of its faces together."]}}